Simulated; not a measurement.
{"formula": "CsCdCl3", "space_group": "P6_3/mmc", "property": "dielectric response", "method": {"name": "r²SCAN perturbation theory for the field, and r²SCAN+rVV10 finite displacements for the vibrations, at 0 K", "program": "dft", "known_error": "In our tests against measurements, in r²SCAN, electronic permittivities of main-group and closed-shell compounds were typically 4% too high (65 crystals), and static ones under 20 were 4% off (85, mostly measured at room temperature)."}, "notes": ["The indices and the reflectance, at normal incidence, hold well below the gap and above the vibrations, and the polarisability is by Clausius and Mossotti's relation. A single permittivity is a mean over directions, and the single index and the reflectance follow from the mean electronic permittivity. The principal indices are listed lowest first, and the birefringence is their spread.", "Tensors have x along a and y in the plane of a and b, and a Born tensor is that of the atom at its site's listed position, with a row for each direction of the field. An element's sites are numbered in the structure's order.", "The listed frequencies are harmonic, at Γ and transverse, with each degenerate set given once. Stability away from Γ wasn't calculated.", "The remaining notes are on the crystal's structure and ground state.", "The gap of a halide in r²SCAN+rVV10 is typically 25 to 35% too narrow, by our tests."], "structure": {"cell": {"a": 7.378, "c": 18.387}, "sites": [["Cs", "2b", 0, 0, 0.25], ["Cs", "4f", "1/3", "2/3", 0.0858], ["Cd", "2a", 0, 0, 0], ["Cd", "4f", "1/3", "2/3", 0.6613], ["Cl", "6h", 0.5039, 0.0078, 0.25], ["Cl", "12k", 0.1659, 0.3318, 0.582]], "relaxed_in": "r²SCAN+rVV10", "starting_structure": "a measured one from the Crystallography Open Database"}, "values": {"static_permittivity": 8.46, "electronic_permittivity": 3.09, "ionic_permittivity": 5.37, "refractive_index": 1.76, "principal_refractive_indices": [1.754, 1.754, 1.768], "birefringence": 0.014, "reflectance_below_the_gap": 0.076, "electronic_polarisability_Å3_per_formula_unit": 14.2, "static_permittivity_tensor": [[8.17, 0, 0], [0, 8.17, 0], [0, 0, 9.04]], "electronic_permittivity_tensor": [[3.08, 0, 0], [0, 3.08, 0], [0, 0, 3.13]], "born_charges_e": [{"site": "Cs1", "mean": 1.32, "tensor": [[1.33, 0, 0], [0, 1.33, 0], [0, 0, 1.3]]}, {"site": "Cs2", "mean": 1.34, "tensor": [[1.36, 0, 0], [0, 1.36, 0], [0, 0, 1.3]]}, {"site": "Cd1", "mean": 2.68, "tensor": [[2.71, 0, 0], [0, 2.71, 0], [0, 0, 2.63]]}, {"site": "Cd2", "mean": 2.44, "tensor": [[2.32, 0, 0], [0, 2.32, 0], [0, 0, 2.68]]}, {"site": "Cl1", "mean": -1.22, "tensor": [[-0.92, 0, 0], [0, -1.33, 0], [0, 0, -1.41]]}, {"site": "Cl2", "mean": -1.32, "tensor": [[-0.9, 0, 0], [0, -1.77, -0.61], [0, -0.56, -1.28]]}], "infrared_active_frequencies_cm-1": [47, 48, 51, 56, 70, 92, 94, 109, 120, 132, 185, 188, 242, 279], "permittivity_that_each_adds": [0.05, 0.01, 0.21, 0.1, 0.92, 1.34, 1.32, 0.44, 0.03, 0.11, 0.26, 0.05, 0.44, 0.08], "other_optical_frequencies_cm-1": [26, 30, 32, 41, 44, 46, 46, 47, 48, 51, 52, 52, 55, 65, 72, 73, 75, 75, 76, 85, 85, 90, 96, 113, 114, 115, 119, 122, 126, 126, 128, 132, 137, 143, 173, 207, 211, 212, 242, 247, 247, 294, 303, 304], "highest_polar_longitudinal_frequency_cm-1": 294}, "measured": ["The measured refractive index is 1.75, for light polarised along c, on a powder (Swanson et al., NBS Monograph 25, Section 5, 1967).", "The measured refractive index is 1.737, for light polarised in the basal plane, on a powder (Swanson et al., NBS Monograph 25, Section 5, 1967).", "An index that is measured with visible or near-infrared light lies above its long-wavelength limit, and the more so the nearer the light is to the gap."], "ground_state": {"method": "r²SCAN+rVV10", "program": "dft", "energy_above_hull_meV_per_atom": 0, "magnetic_order": "none"}, "notes_on_the_results": {"notes": ["Of the 5.37 that the ions add to the mean permittivity, 1.34 comes from the vibration at 92 cm⁻¹ (kinetic energy 76% Cl and 21% Cd), 1.32 from that at 94 cm⁻¹ (88% Cl) and 0.92 from that at 70 cm⁻¹ (88% Cl and 11% Cs). The lowest vibration that adds 0.1 or more is at 51 cm⁻¹ (66% Cs and 26% Cd), and adds 0.21. The polar vibrations' mean frequency, weighted by what each adds and taken over inverse squares, is 89 cm⁻¹.", "The lowest optical vibration's kinetic energy is 41% Cs, 32% Cl and 27% Cd, and the highest one's 96% Cl.", "The structure's symmetry forbids piezoelectricity."]}, "run_times": {"this_property": ["r²SCAN+rVV10 finite-difference Γ-point phonons with their ground state (30 atoms, 18 k-points): 79 s on 16 vCPUs (AMD EPYC).", "r²SCAN DFPT permittivity and Born charges with their ground state (30 atoms, 18 k-points, further k-points of its own for the field's response): 65 s on 16 vCPUs (Intel Xeon).", "Together these used 38 vCPU-minutes."]}}